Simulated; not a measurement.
{"formula": "LaV0.75Ti0.25O3", "space_group": "Pnma", "property": "random alloy", "of": {"alloy": "LaV1-xTixO3", "x": 0.25}, "method": {"name": "r²SCAN+U (U = 1.4 eV on Ti and 1 eV on V) on a special quasirandom cell of 80 atoms, at 0 K and without the entropy of mixing; the gap is HSE06's without spin–orbit coupling, from that cell's highest filled level to its lowest empty one", "program": "The DFT code, and icet 4.0 for the arrangement", "known_error": "In our tests on seven magnetic oxides of Ti or V, HSE06's gap was 0.9 to 2.2 eV wider than the measured one."}, "notes": ["The gap is that of one small arrangement, whose outermost levels may lie on a few atoms, so it can differ in a larger cell.", "In our tests two codes' mixing energies differed by up to 1.3 meV per atom, which here would be 0.03 eV in the interaction parameter.", "HSE06 can hold up the moments of an open d shell, and open a false gap in a compound that is really a metal, or make a real gap far too wide.", "r²SCAN+U can choose the wrong magnetic order for an end member, or give one to a crystal that really has none.", "The cell holds only 4 Ti atoms, so it is a rough stand-in for a random alloy.", "The distances are means over each shared site's 6 nearest atoms.", "The formation energy is relative to double hcp La, Ti's fitted energy, V's fitted energy and O₂'s fitted energy."], "caution": "Some of these results are doubtful; see the notes after them.", "structure": {"cell": {"a": 5.59, "b": 7.911, "c": 5.558}, "sites": [["La", "4c", 0.0355, 0.25, 0.4932], [{"V": 0.75, "Ti": 0.25}, "4a", 0, 0, 0], ["O", "4c", 0.4839, 0.25, 0.5764], ["O", "8d", 0.2138, 0.5412, 0.7122]], "relaxed_in": "r²SCAN+U", "starting_structure": "one between the relaxed LaVO3 and LaTiO3, both begun in the structure of LaVO3, which is a measured one from the Crystallography Open Database"}, "values": {"band_gap_eV": 1.26, "mixing_energy_meV_per_atom": -10.4, "interaction_parameter_eV_per_shared_site": -0.277, "formation_energy_eV_per_atom": -3.354, "net_spin_moment_μB_per_atom": null, "mean_sizes_of_spin_moments_in_atomic_spheres_μB": {"Ti": 0.07, "V": 1.66}, "density_g_per_cm3": 6.41, "volume_Å3_per_atom": 12.29, "volume_above_vegards_law_percent": 0.2, "mean_nearest_neighbour_distances_Å": {"V–O": 2.04, "Ti–O": 1.97}}, "ground_state": {"method": "r²SCAN+U", "program": "dft", "energy_above_hull_meV_per_atom": 5}, "notes_on_the_results": {"notes": ["Among measured and predicted phases the hull is of LaVO3 (Pnma) and La2TiVO6 (P2_1/c), and lies 15 meV per atom below the end members in this structure, from which the mixing energy is taken.", "The cell's spins were started in the antiferromagnetic order that was found for LaVO3, with its ions' orbitals filled as in the end members. No other start was tried, so a lower state may exist, and a real alloy's spins may be disordered. The mixing energy is taken from each end member's own lowest state, which for LaTiO3 is antiferromagnetic.", "The cell's net moment of 0.05 μB per atom doesn't count as a value, since it depends on how this one arrangement shares the atoms between the two directions of spin.", "A U can give moments to a compound with one d electron that really has none, as it does the metal SrVO₃, and VO₂, whose ions really pair. An end member here has similarly small moments, so the alloy's values may share that doubt.", "The structure is the supercell's average, in LaVO3's symmetry, and the atoms lie up to 0.10 Å from its sites. A learned potential took the relaxation's first steps, and DFT finished it."]}, "run_times": {"this_property": ["r²SCAN+U single point, 10 runs (20 atoms): from 9 s (36 k-points, light settings) to 75 s (36 k-points, spin-polarised) on 4 vCPUs, summing to 5.2 min.", "r²SCAN+U single point, 17 runs (spin-polarised, light settings): from 11 s (20 atoms, 36 k-points) to 28 s (40 atoms, 16 k-points) on 16 vCPUs, summing to 5.8 min.", "r²SCAN+U search for the lowest filling of the orbitals, 6 runs (20 atoms, spin-polarised, light settings): from 71 s to 5.2 min (both of those: 18 k-points) on 4 vCPUs, summing to 14 min.", "r²SCAN+U relaxation, 4 runs (20 atoms, 36 k-points, spin-polarised): from 51 s (5 steps) to 4.1 min (14 steps) on 4 vCPUs (Intel Xeon), summing to 7.8 min.", "r²SCAN+U relaxation, 2 runs (20 atoms, 150 k-points, spin-polarised, 2 steps): 4 to 8 s each on one H100 GPU.", "r²SCAN+U single point with band energies (20 atoms, 150 k-points, bands at 144 k-points, spin-polarised): 49 s on 16 vCPUs (Intel Xeon).", "r²SCAN+U single point with band energies, 2 runs (20 atoms, 150 k-points, spin-polarised): 47 s (bands at 30 k-points) and 94 s (bands at 52 k-points) on 4 vCPUs.", "The learned potential PET-MAD, first guess at the structure, which DFT may not use (20 atoms): 12 s on 4 vCPUs (AMD EPYC).", "r²SCAN+U single point, 7 runs (20 atoms): from 26 s (72 k-points, light settings) to 94 s (36 k-points, spin-polarised) on 4 vCPUs (Intel Xeon), summing to 5.7 min.", "r²SCAN+U single point, 29 runs (spin-polarised): from 8 s (20 atoms, 80 k-points, light settings) to 13 min (80 atoms, 48 k-points) on 16 vCPUs, summing to 29 min.", "r²SCAN+U relaxation, 7 runs (spin-polarised): from 16 s (20 atoms, 36 k-points, 6 steps) to 7.9 min (80 atoms, 12 k-points, 6 steps) on 16 vCPUs, summing to 13 min.", "r²SCAN+U single point with band energies, 5 runs (spin-polarised): from 33 s (20 atoms, 150 k-points, bands at 43 k-points) to 37 min (80 atoms, 48 k-points, bands at 120 k-points) on 16 vCPUs (Intel Xeon), summing to 81 min.", "The learned potential PET-OMat, relaxations of the shaken end members, with the choice of their supercell (80 atoms): 42 s on 4 vCPUs (AMD EPYC).", "icet and the learned potential PET-OMat, search for a special quasirandom structure, and its relaxation to start DFT from (80 atoms): 57 s on 4 vCPUs (AMD EPYC).", "r²SCAN+U relaxation, unconverged (80 atoms, 12 k-points, spin-polarised, 7 steps): 19 min on 16 vCPUs (Intel Xeon).", "HSE06 single point with band energies (80 atoms, 8 k-points, bands at 3 k-points, spin-polarised): 17 min on 32 vCPUs (Intel Xeon).", "Together these used 51 vCPU-hours and 13 s of an H100.", "Its runs, timed or not, include those on its pure end members."]}}